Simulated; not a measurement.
{"formula": "BaTiS4", "space_group": "C2/c", "property": "electronic permittivity and Born charges", "method": {"name": "HSE06 perturbation theory, with the ions held, on the structure from r²SCAN+rVV10", "program": "dft", "known_error": "In our tests of HSE06 on 19 crystals without moments, the electronic permittivity was typically 2% from the measured one, and at worst 35% too low."}, "notes": ["The indices and the reflectance, at normal incidence, hold well below the gap and above the vibrations, and the polarisability is by Clausius and Mossotti's relation. A single permittivity is a mean over directions, and the single index and the reflectance follow from the mean electronic permittivity. The principal indices are listed lowest first, and the birefringence is their spread.", "Tensors have x along a and y in the plane of a and b, and a Born tensor is that of the atom at its site's listed position, with a row for each direction of the field. An element's sites are numbered in the structure's order.", "The structure's stability wasn't tested in HSE06.", "The remaining notes are on the crystal's structure and ground state.", "The gap in r²SCAN+rVV10 is typically 20 to 30% too narrow, by our tests."], "caution": "Some of these results are doubtful; see the notes after them.", "structure": {"cell": {"a": 6.986, "b": 16.708, "c": 5.671, "beta": 95.96}, "sites": [["Ba", "4e", 0, 0.1803, 0.25], ["Ti", "4e", 0, 0.4147, 0.25], ["S", "8f", 0.1266, 0.4421, 0.6695], ["S", "8f", 0.2503, 0.3345, 0.2163]], "relaxed_in": "r²SCAN+rVV10", "starting_structure": "a calculated one from the Alexandria database"}, "values": {"electronic_permittivity": 5.11, "refractive_index": 2.26, "principal_refractive_indices": [2.162, 2.228, 2.388], "birefringence": 0.226, "reflectance_below_the_gap": 0.15, "electronic_polarisability_Å3_per_formula_unit": 22.7, "electronic_permittivity_tensor": [[4.97, 0, -0.47], [0, 4.96, 0], [-0.47, 0, 5.41]], "born_charges_e": [{"site": "Ba", "mean": 2.86, "tensor": [[3.11, 0, 0.03], [0, 2.9, 0], [-0.12, 0, 2.56]]}, {"site": "Ti", "mean": 3.56, "tensor": [[3.41, 0, -0.66], [0, 3.56, 0], [0.25, 0, 3.7]]}, {"site": "S1", "mean": -1.06, "tensor": [[-0.54, 0.43, 0.07], [0.42, -1.14, -0.28], [-0.26, -0.49, -1.49]]}, {"site": "S2", "mean": -2.15, "tensor": [[-2.72, 1.27, 0.25], [1.01, -2.1, -0.13], [0.19, -0.08, -1.64]]}]}, "ground_state": {"method": "r²SCAN+rVV10", "program": "dft", "energy_above_hull_meV_per_atom": 128, "magnetic_order": "none"}, "notes_on_the_results": {"notes": ["Those differ slightly, which adds to the error of any difference between the runs, and can by itself fail a check.", "The field's k-mesh was a little too coarse. So HSE06's response is corrected by two thirds of the change that r²SCAN shows from that mesh to a converged one, since HSE06's electronic permittivity changed by about that share in our tests. Uncorrected, the mean electronic permittivity is 5.00."]}, "run_times": {"this_property": ["HSE06 single point (12 atoms, 16 k-points): 13 s on 16 vCPUs (Intel Xeon).", "HSE06 DFPT permittivity and Born charges with their ground state (12 atoms, 16 k-points): 23 min on 16 vCPUs (Intel Xeon).", "r²SCAN DFPT permittivity and Born charges with their ground state (12 atoms, 16 k-points): 55 s on 16 vCPUs (AMD EPYC).", "r²SCAN DFPT permittivity and Born charges with their ground state (12 atoms, 48 k-points, further k-points of its own for the field's response): 26 s on 16 vCPUs (Intel Xeon).", "Together these used 6.6 vCPU-hours."]}}